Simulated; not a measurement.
{"material": "amorphous Ge₀.₆Mg₀.₄O₁.₃₇N₀.₁₅ on GaN", "family": "amorphous insulators on GaN and silicon carbide", "design": {"channel": "GaN", "host": "Ge", "guest": "Mg", "share": 0.4, "nitrogen": 0.1}, "what": "one periodic stack of amorphous Ge₀.₆Mg₀.₄O₁.₃₇N₀.₁₅ and GaN(0001), with two interfaces", "formula": "Ga120Mg20Ge30H18N128O77", "method": "Quenched from the melt with the learned potential PET-MAD, and partly relaxed in r²SCAN with the channel's inner planes held. The barriers use this stack's line-up, HSE06 edges for the channel, and dielectric-dependent PBE0 edges for the vibrating glass. The channel is two mirrored halves, whose backs are capped with hydrogen and face each other across a gap.", "check_against_measurements": {"summary": "Barriers for holes were compared with 18 photoemission values from three groups, mostly of simple oxides on GaN. A change of insulator within one group's values was 0.63 eV off, against 1.03 eV for predicting no change, but among the metal oxides alone it was hardly better than predicting no change. Barriers for electrons failed the same check (1.6 eV off, no better than no change), and oxynitrides, the interface's own dipole and the other properties are unchecked.", "properties": {"barrier for holes": {"bar": "missed, with an error in a change of 0.63 eV, where 0.5 was allowed and predicting no change gives 1.03", "least_change_taken_as_resolved": "0.65 eV"}}, "failed": {"barrier for electrons": "an error in a change of 1.63 eV, against a bar of 0.50 and 1.60 for predicting no change"}}, "known_limit": "Against 12 measured cases on GaN and SiC, ten of this method's conduction edges were within about 0.8 eV, as often high as low. MgO's was about 3 eV too low, and that of an oxide of Al and Ti 1.5 eV too high. So a change in the barrier for electrons between insulators was no better than predicting none.", "caveats": ["By our own rule, a cell is partly crystallised if its cations' strongest Bragg peak is over half a perfect crystal's. Glassy ones have 0.15 to 0.4 of it, and some lie between.", "The hybrid's gaps of these glasses can miss those of real films by about 2 eV either way. Silica's is 9.9 eV against a measured 8.9 (Afanas'ev and Stesmans, 2000), and MgO's barriers on GaN are 2.3 eV for holes and 0.1 for electrons, against a measured 1.2 and 2.8 (Supardan and colleagues, 2019)."], "quench_ps": 14.1, "partly_crystallised": false, "strongest_bragg_peak_of_the_cations": 0.237, "barriers_ev": {"electrons": 1.074, "holes": 1.269}, "r2scan_gap_at_one_k_point_ev": 1.607, "largest_force_left_ev_angstrom": 0.13, "structure_from_learned_potential": {"lattice_angstrom": [[9.567, 5.524, 0.0], [-9.567, 5.524, 0.0], [0.0, 0.0, 46.737]], "sites_fractional": [["Ga", 0.01, 0.5104, 0.5997], ["Ga", 0.1683, 0.8371, 0.6014], ["Ga", 0.0066, 0.0073, 0.6021], ["Ga", 0.1758, 0.3396, 0.6007], ["Ga", 0.3387, 0.6766, 0.5993], ["Ga", 0.3406, 0.1728, 0.5999], ["Ga", 0.5052, 0.5056, 0.599], ["Ga", 0.675, 0.8422, 0.6023], ["Ga", 0.5059, 0.0039, 0.5994], ["Ga", 0.6682, 0.3366, 0.5992], ["Ga", 0.8396, 0.671, 0.601], ["Ga", 0.8368, 0.1728, 0.5984], ["N", 0.1727, 0.676, 0.5855], ["N", 0.3375, 0.0036, 0.5876], ["N", 0.1739, 0.1723, 0.5869], ["N", 0.3384, 0.5081, 0.5868], ["N", 0.5077, 0.8398, 0.5863], ["N", 0.504, 0.3381, 0.5856], ["N", 0.6732, 0.6733, 0.5876], ["N", 0.8412, 0.0079, 0.5868], ["N", 0.6693, 0.1709, 0.5858], ["N", 0.8373, 0.5021, 0.5873], ["N", 0.0041, 0.8391, 0.5866], ["N", 0.007, 0.3395, 0.587], ["Ga", 0.1676, 0.6684, 0.5444], ["Ga", 0.3333, 0.9999, 0.5451], ["Ga", 0.1669, 0.1668, 0.5451], ["Ga", 0.3336, 0.5009, 0.5448], ["Ga", 0.5015, 0.8341, 0.5448], ["Ga", 0.5001, 0.3336, 0.5442], ["Ga", 0.6682, 0.6683, 0.5453], ["Ga", 0.8345, 0.0003, 0.5451], ["Ga", 0.6668, 0.1669, 0.5442], ["Ga", 0.834, 0.5007, 0.545], ["Ga", 0.0008, 0.8344, 0.5452], ["Ga", 0.0014, 0.3343, 0.5449], ["N", 0.0, 0.5, 0.5311], ["N", 0.1667, 0.8333, 0.5311], ["N", 0.0, 0.0, 0.5311], ["N", 0.1667, 0.3333, 0.5311], ["N", 0.3333, 0.6667, 0.5311], ["N", 0.3333, 0.1667, 0.5311], ["N", 0.5, 0.5, 0.5311], ["N", 0.6667, 0.8333, 0.5311], ["N", 0.5, 0.0, 0.5311], ["N", 0.6667, 0.3333, 0.5311], ["N", 0.8333, 0.6667, 0.5311], ["N", 0.8333, 0.1667, 0.5311], ["Ga", 0.0, 0.5, 0.4892], ["Ga", 0.1667, 0.8333, 0.4892], ["Ga", 0.0, 0.0, 0.4892], ["Ga", 0.1667, 0.3333, 0.4892], ["Ga", 0.3333, 0.6667, 0.4892], ["Ga", 0.3333, 0.1667, 0.4892], ["Ga", 0.5, 0.5, 0.4892], ["Ga", 0.6667, 0.8333, 0.4892], ["Ga", 0.5, 0.0, 0.4892], ["Ga", 0.6667, 0.3333, 0.4892], ["Ga", 0.8333, 0.6667, 0.4892], ["Ga", 0.8333, 0.1667, 0.4892], ["N", 0.1667, 0.6667, 0.4755], ["N", 0.3333, 1.0, 0.4755], ["N", 0.1667, 0.1667, 0.4755], ["N", 0.3333, 0.5, 0.4755], ["N", 0.5, 0.8333, 0.4755], ["N", 0.5, 0.3333, 0.4755], ["N", 0.6667, 0.6667, 0.4755], ["N", 0.8333, 1.0, 0.4755], ["N", 0.6667, 0.1667, 0.4755], ["N", 0.8333, 0.5, 0.4755], ["N", 0.0, 0.8333, 0.4755], ["N", 1.0, 0.3333, 0.4755], ["Ga", 0.1667, 0.6667, 0.4336], ["Ga", 0.3333, 1.0, 0.4336], ["Ga", 0.1667, 0.1667, 0.4336], ["Ga", 0.3333, 0.5, 0.4336], ["Ga", 0.5, 0.8333, 0.4336], ["Ga", 0.5, 0.3333, 0.4336], ["Ga", 0.6667, 0.6667, 0.4336], ["Ga", 0.8333, 1.0, 0.4336], ["Ga", 0.6667, 0.1667, 0.4336], ["Ga", 0.8333, 0.5, 0.4336], ["Ga", 0.0, 0.8333, 0.4336], ["Ga", 1.0, 0.3333, 0.4336], ["N", 0.0, 0.5, 0.4199], ["N", 0.1667, 0.8333, 0.4199], ["N", 0.0, 0.0, 0.4199], ["N", 0.1667, 0.3333, 0.4199], ["N", 0.3333, 0.6667, 0.4199], ["N", 0.3333, 0.1667, 0.4199], ["N", 0.5, 0.5, 0.4199], ["N", 0.6667, 0.8333, 0.4199], ["N", 0.5, 0.0, 0.4199], ["N", 0.6667, 0.3333, 0.4199], ["N", 0.8333, 0.6667, 0.4199], ["N", 0.8333, 0.1667, 0.4199], ["Ga", 0.0, 0.5, 0.378], ["Ga", 0.1667, 0.8333, 0.378], ["Ga", 0.0, 0.0, 0.378], ["Ga", 0.1667, 0.3333, 0.378], ["Ga", 0.3333, 0.6667, 0.378], ["Ga", 0.3333, 0.1667, 0.378], ["Ga", 0.5, 0.5, 0.378], ["Ga", 0.6667, 0.8333, 0.378], ["Ga", 0.5, 0.0, 0.378], ["Ga", 0.6667, 0.3333, 0.378], ["Ga", 0.8333, 0.6667, 0.378], ["Ga", 0.8333, 0.1667, 0.378], ["N", 0.1667, 0.6667, 0.3644], ["N", 0.3333, 1.0, 0.3644], ["N", 0.1667, 0.1667, 0.3644], ["N", 0.3333, 0.5, 0.3644], ["N", 0.5, 0.8333, 0.3644], ["N", 0.5, 0.3333, 0.3644], ["N", 0.6667, 0.6667, 0.3644], ["N", 0.8333, 1.0, 0.3644], ["N", 0.6667, 0.1667, 0.3644], ["N", 0.8333, 0.5, 0.3644], ["N", 0.0, 0.8333, 0.3644], ["N", 1.0, 0.3333, 0.3644], ["H", 0.3333, 1.0, 0.3425], ["H", 0.1667, 0.1667, 0.3425], ["H", 0.3333, 0.5, 0.3425], ["H", 0.5, 0.8333, 0.3425], ["H", 0.6667, 0.6667, 0.3425], ["H", 0.6667, 0.1667, 0.3425], ["H", 0.8333, 0.5, 0.3425], ["H", 0.0, 0.8333, 0.3425], ["H", 1.0, 0.3333, 0.3425], ["Ga", 0.9967, 0.498, 0.9987], ["Ga", 0.1655, 0.8263, 0.9989], ["Ga", 0.001, 0.9939, 0.9996], ["Ga", 0.1601, 0.3222, 0.0017], ["Ga", 0.3289, 0.6574, 0.0002], ["Ga", 0.3294, 0.1565, 0.0004], ["Ga", 0.4929, 0.4918, 0.0026], ["Ga", 0.6629, 0.8296, 0.0024], ["Ga", 0.4922, 0.991, 0.9999], ["Ga", 0.6609, 0.3259, 0.9999], ["Ga", 0.8215, 0.6589, 0.9985], ["Ga", 0.8257, 0.1604, 0.9982], ["N", 0.1639, 0.661, 0.014], ["N", 0.3281, 0.9909, 0.0146], ["N", 0.1637, 0.1579, 0.0147], ["N", 0.3254, 0.491, 0.0147], ["N", 0.4945, 0.8254, 0.0143], ["N", 0.4943, 0.3256, 0.014], ["N", 0.6616, 0.6617, 0.0145], ["N", 0.8338, 0.9971, 0.0128], ["N", 0.6608, 0.1596, 0.0136], ["N", 0.8285, 0.4967, 0.0126], ["N", 0.9939, 0.8228, 0.012], ["N", 0.9926, 0.3276, 0.0123], ["Ga", 0.1664, 0.6663, 0.0553], ["Ga", 0.3327, 0.9986, 0.0557], ["Ga", 0.1667, 0.1653, 0.0559], ["Ga", 0.3322, 0.4994, 0.0561], ["Ga", 0.4987, 0.8324, 0.0558], ["Ga", 0.4993, 0.3317, 0.0557], ["Ga", 0.6669, 0.6662, 0.0561], ["Ga", 0.8344, 0.0007, 0.0552], ["Ga", 0.6661, 0.1657, 0.0552], ["Ga", 0.8331, 0.5001, 0.0548], ["Ga", 0.9995, 0.8317, 0.0547], ["Ga", 0.9986, 0.3329, 0.0549], ["N", 0.0, 0.5, 0.0693], ["N", 0.1667, 0.8333, 0.0693], ["N", 0.0, 0.0, 0.0693], ["N", 0.1667, 0.3333, 0.0693], ["N", 0.3333, 0.6667, 0.0693], ["N", 0.3333, 0.1667, 0.0693], ["N", 0.5, 0.5, 0.0693], ["N", 0.6667, 0.8333, 0.0693], ["N", 0.5, 0.0, 0.0693], ["N", 0.6667, 0.3333, 0.0693], ["N", 0.8333, 0.6667, 0.0693], ["N", 0.8333, 0.1667, 0.0693], ["Ga", 0.0, 0.5, 0.1111], ["Ga", 0.1667, 0.8333, 0.1111], ["Ga", 0.0, 0.0, 0.1111], ["Ga", 0.1667, 0.3333, 0.1111], ["Ga", 0.3333, 0.6667, 0.1111], ["Ga", 0.3333, 0.1667, 0.1111], ["Ga", 0.5, 0.5, 0.1111], ["Ga", 0.6667, 0.8333, 0.1111], ["Ga", 0.5, 0.0, 0.1111], ["Ga", 0.6667, 0.3333, 0.1111], ["Ga", 0.8333, 0.6667, 0.1111], ["Ga", 0.8333, 0.1667, 0.1111], ["N", 0.1667, 0.6667, 0.1248], ["N", 0.3333, 1.0, 0.1248], ["N", 0.1667, 0.1667, 0.1248], ["N", 0.3333, 0.5, 0.1248], ["N", 0.5, 0.8333, 0.1248], ["N", 0.5, 0.3333, 0.1248], ["N", 0.6667, 0.6667, 0.1248], ["N", 0.8333, 1.0, 0.1248], ["N", 0.6667, 0.1667, 0.1248], ["N", 0.8333, 0.5, 0.1248], ["N", 0.0, 0.8333, 0.1248], ["N", 1.0, 0.3333, 0.1248], ["Ga", 0.1667, 0.6667, 0.1667], ["Ga", 0.3333, 1.0, 0.1667], ["Ga", 0.1667, 0.1667, 0.1667], ["Ga", 0.3333, 0.5, 0.1667], ["Ga", 0.5, 0.8333, 0.1667], ["Ga", 0.5, 0.3333, 0.1667], ["Ga", 0.6667, 0.6667, 0.1667], ["Ga", 0.8333, 1.0, 0.1667], ["Ga", 0.6667, 0.1667, 0.1667], ["Ga", 0.8333, 0.5, 0.1667], ["Ga", 0.0, 0.8333, 0.1667], ["Ga", 1.0, 0.3333, 0.1667], ["N", 0.0, 0.5, 0.1804], ["N", 0.1667, 0.8333, 0.1804], ["N", 0.0, 0.0, 0.1804], ["N", 0.1667, 0.3333, 0.1804], ["N", 0.3333, 0.6667, 0.1804], ["N", 0.3333, 0.1667, 0.1804], ["N", 0.5, 0.5, 0.1804], ["N", 0.6667, 0.8333, 0.1804], ["N", 0.5, 0.0, 0.1804], ["N", 0.6667, 0.3333, 0.1804], ["N", 0.8333, 0.6667, 0.1804], ["N", 0.8333, 0.1667, 0.1804], ["Ga", 0.0, 0.5, 0.2223], ["Ga", 0.1667, 0.8333, 0.2223], ["Ga", 0.0, 0.0, 0.2223], ["Ga", 0.1667, 0.3333, 0.2223], ["Ga", 0.3333, 0.6667, 0.2223], ["Ga", 0.3333, 0.1667, 0.2223], ["Ga", 0.5, 0.5, 0.2223], ["Ga", 0.6667, 0.8333, 0.2223], ["Ga", 0.5, 0.0, 0.2223], ["Ga", 0.6667, 0.3333, 0.2223], ["Ga", 0.8333, 0.6667, 0.2223], ["Ga", 0.8333, 0.1667, 0.2223], ["N", 0.1667, 0.6667, 0.236], ["N", 0.3333, 1.0, 0.236], ["N", 0.1667, 0.1667, 0.236], ["N", 0.3333, 0.5, 0.236], ["N", 0.5, 0.8333, 0.236], ["N", 0.5, 0.3333, 0.236], ["N", 0.6667, 0.6667, 0.236], ["N", 0.8333, 1.0, 0.236], ["N", 0.6667, 0.1667, 0.236], ["N", 0.8333, 0.5, 0.236], ["N", 0.0, 0.8333, 0.236], ["N", 1.0, 0.3333, 0.236], ["H", 0.3333, 1.0, 0.2578], ["H", 0.1667, 0.1667, 0.2578], ["H", 0.3333, 0.5, 0.2578], ["H", 0.5, 0.8333, 0.2578], ["H", 0.6667, 0.6667, 0.2578], ["H", 0.6667, 0.1667, 0.2578], ["H", 0.8333, 0.5, 0.2578], ["H", 0.0, 0.8333, 0.2578], ["H", 1.0, 0.3333, 0.2578], ["Ge", 0.402, 0.2318, 0.9008], ["Ge", 0.5016, 0.3512, 0.6588], ["O", 0.1588, 0.9025, 0.8012], ["O", 0.6409, 0.467, 0.6829], ["Mg", 0.3294, 0.2273, 0.7232], ["Mg", 0.5369, 0.6303, 0.8732], ["Ge", 0.1069, 0.7431, 0.8199], ["Ge", 0.1194, 0.1498, 0.9398], ["O", 0.7454, 0.4129, 0.7851], ["Ge", 0.338, 0.9918, 0.9433], ["Ge", 0.3779, 0.7125, 0.8047], ["O", 0.1813, 0.8313, 0.8543], ["Ge", 0.3561, 0.9458, 0.7167], ["Ge", 0.6735, 0.1706, 0.6564], ["Mg", 0.9877, 0.8058, 0.9402], ["O", 0.2159, 0.663, 0.8223], ["O", 0.8227, 0.5049, 0.7233], ["O", 0.8728, 0.6765, 0.6398], ["O", 0.1588, 0.247, 0.8273], ["O", 0.6609, 0.3472, 0.9618], ["O", 0.5109, 0.1583, 0.8088], ["Mg", 0.5205, 0.8432, 0.6642], ["Mg", 0.003, 0.2261, 0.7319], ["Ge", 0.9193, 0.9005, 0.7199], ["Ge", 0.0034, 0.8437, 0.655], ["O", 0.8313, 0.2143, 0.6382], ["O", 0.3158, 0.0639, 0.6994], ["O", 0.3577, 0.1804, 0.641], ["Ge", 0.1134, 0.8825, 0.8818], ["O", 0.7446, 0.3629, 0.8522], ["Mg", 0.8527, 0.5964, 0.6827], ["O", 0.9822, 0.1126, 0.9171], ["Mg", 0.5471, 0.317, 0.8386], ["N", 0.4448, 0.3822, 0.7992], ["O", 0.7937, 0.1362, 0.9588], ["N", 0.017, 0.0068, 0.6428], ["O", 0.7906, 0.6844, 0.9571], ["O", 0.9408, 0.3002, 0.8208], ["Ge", 0.866, 0.3083, 0.855], ["O", 0.3169, 0.1216, 0.9616], ["Ge", 0.6841, 0.1307, 0.7151], ["O", 0.5251, 0.0169, 0.7322], ["O", 0.2364, 0.5696, 0.6823], ["O", 0.7165, 0.1015, 0.7857], ["O", 0.9939, 0.0754, 0.7074], ["Ge", 0.8819, 0.1418, 0.799], ["Ge", 0.1708, 0.6552, 0.9458], ["O", 0.0666, 0.0075, 0.8669], ["O", 0.5926, 0.5196, 0.8488], ["Mg", 0.5361, 0.2904, 0.7781], ["O", 0.6478, 0.8274, 0.9617], ["Ge", 0.6394, 0.983, 0.9447], ["N", 0.5276, 0.7061, 0.8192], ["Mg", 0.3697, 0.5158, 0.6662], ["O", 0.9997, 0.3324, 0.6942], ["Ge", 0.5569, 0.5513, 0.8131], ["O", 0.2333, 0.8571, 0.7435], ["O", 0.1787, 0.3365, 0.6404], ["Mg", 0.313, 0.4585, 0.9386], ["O", 0.7103, 0.8256, 0.8663], ["O", 0.7024, 0.0406, 0.6838], ["O", 0.525, 0.6879, 0.6859], ["O", 0.6453, 0.2289, 0.6895], ["O", 0.2548, 0.1193, 0.7611], ["Mg", 0.0197, 0.3492, 0.6532], ["O", 0.8224, 0.236, 0.737], ["O", 0.739, 0.8601, 0.7268], ["O", 0.2797, 0.535, 0.7887], ["N", 0.903, 0.8015, 0.6883], ["Ge", 0.5593, 0.0348, 0.8055], ["O", 0.6691, 0.9759, 0.91], ["N", 0.4802, 0.968, 0.9595], ["O", 0.7318, 0.655, 0.7983], ["Ge", 0.2812, 0.5179, 0.7509], ["Mg", 0.8856, 0.4341, 0.7558], ["O", 0.9653, 0.7456, 0.8986], ["Mg", 0.8718, 0.5507, 0.8751], ["O", 0.5288, 0.6303, 0.9147], ["Ge", 0.6767, 0.8731, 0.8335], ["O", 0.0211, 0.4792, 0.8652], ["Ge", 0.623, 0.6631, 0.9457], ["N", 0.1668, 0.8354, 0.6435], ["Ge", 0.8363, 0.5789, 0.8008], ["Ge", 0.6452, 0.4489, 0.7211], ["O", 0.4923, 0.4815, 0.6381], ["Ge", 0.5803, 0.7021, 0.7208], ["Mg", 0.8329, 0.9643, 0.6681], ["O", 0.8431, 0.988, 0.818], ["O", 0.2995, 0.6211, 0.9606], ["Mg", 0.831, 0.0014, 0.8887], ["O", 0.2961, 0.5332, 0.8645], ["O", 0.2771, 0.2607, 0.9188], ["O", 0.4273, 0.8754, 0.7896], ["O", 0.3555, 0.8533, 0.6853], ["O", 0.5209, 0.0256, 0.6407], ["O", 0.2292, 0.9854, 0.9103], ["O", 0.1644, 0.2947, 0.9629], ["Ge", 0.202, 0.163, 0.8523], ["O", 0.6372, 0.3111, 0.6393], ["O", 0.0327, 0.9891, 0.96], ["Mg", 0.1884, 0.1841, 0.6605], ["O", 0.9864, 0.8768, 0.752], ["O", 0.2451, 0.3513, 0.7416], ["O", 0.1973, 0.6782, 0.908], ["O", 0.6029, 0.5697, 0.7354], ["O", 0.3483, 0.7095, 0.6386], ["O", 0.3604, 0.3289, 0.6837], ["Mg", 0.1591, 0.4424, 0.8293], ["Ge", 0.087, 0.507, 0.7038], ["N", 0.177, 0.8193, 0.9572], ["O", 0.9289, 0.6426, 0.835], ["Mg", 0.9234, 0.2633, 0.9193], ["O", 0.0508, 0.6313, 0.6883], ["O", 0.0165, 0.198, 0.7745], ["O", 0.568, 0.3913, 0.9063], ["O", 0.009, 0.5257, 0.9595], ["O", 0.8763, 0.191, 0.8766], ["O", 0.49, 0.5163, 0.9638], ["O", 0.814, 0.3683, 0.9103], ["O", 0.5989, 0.98, 0.8379], ["O", 0.0025, 0.6343, 0.7854], ["O", 0.4872, 0.1446, 0.9179], ["Mg", 0.2348, 0.2612, 0.7849], ["Ge", 0.1915, 0.6862, 0.6585], ["O", 0.1134, 0.5081, 0.7412], ["Mg", 0.3436, 0.0065, 0.6601], ["N", 0.3703, 0.2101, 0.8632], ["Ge", 0.1582, 0.9373, 0.7645], ["Ge", 0.6544, 0.318, 0.9259], ["O", 0.0568, 0.5292, 0.6382], ["O", 0.5246, 0.2937, 0.7364], ["Ge", 0.1724, 0.5292, 0.8882], ["O", 0.6808, 0.873, 0.6401], ["O", 0.4289, 0.6752, 0.7414], ["O", 0.1326, 0.4135, 0.9162]]}, "structure_after_r2scan": {"lattice_angstrom": [[9.567, 5.524, 0.0], [-9.567, 5.524, 0.0], [0.0, 0.0, 46.737]], "sites_fractional": [["Ga", 0.0104, 0.5113, 0.5998], ["Ga", 0.1681, 0.8378, 0.6014], ["Ga", 0.007, 0.0082, 0.6021], ["Ga", 0.176, 0.3403, 0.6009], ["Ga", 0.339, 0.6776, 0.5994], ["Ga", 0.3415, 0.1738, 0.5998], ["Ga", 0.5057, 0.5064, 0.599], ["Ga", 0.6757, 0.8435, 0.6026], ["Ga", 0.506, 0.0043, 0.5993], ["Ga", 0.669, 0.3376, 0.5991], ["Ga", 0.8402, 0.672, 0.6012], ["Ga", 0.837, 0.1738, 0.5986], ["N", 0.1729, 0.6767, 0.5856], ["N", 0.3378, 0.0043, 0.5874], ["N", 0.1748, 0.1735, 0.5869], ["N", 0.3388, 0.509, 0.5869], ["N", 0.5084, 0.8406, 0.5863], ["N", 0.5049, 0.3391, 0.5856], ["N", 0.6738, 0.6744, 0.5877], ["N", 0.8416, 0.0093, 0.5869], ["N", 0.6698, 0.1717, 0.5859], ["N", 0.8381, 0.5034, 0.5873], ["N", 0.0043, 0.84, 0.5866], ["N", 0.0072, 0.3403, 0.5871], ["Ga", 0.1676, 0.6685, 0.5444], ["Ga", 0.3333, 0.9999, 0.5451], ["Ga", 0.1671, 0.167, 0.5452], ["Ga", 0.3336, 0.501, 0.5449], ["Ga", 0.5017, 0.8342, 0.5448], ["Ga", 0.5002, 0.3337, 0.5442], ["Ga", 0.6684, 0.6686, 0.5455], ["Ga", 0.8346, 0.0006, 0.5452], ["Ga", 0.6669, 0.167, 0.5442], ["Ga", 0.8342, 0.5009, 0.5451], ["Ga", 0.0008, 0.8345, 0.5452], ["Ga", 0.0014, 0.3344, 0.545], ["N", 0.0, 0.5, 0.5311], ["N", 0.1667, 0.8333, 0.5311], ["N", 0.0, 0.0, 0.5311], ["N", 0.1667, 0.3333, 0.5311], ["N", 0.3333, 0.6667, 0.5311], ["N", 0.3333, 0.1667, 0.5311], ["N", 0.5, 0.5, 0.5311], ["N", 0.6667, 0.8333, 0.5311], ["N", 0.5, 0.0, 0.5311], ["N", 0.6667, 0.3333, 0.5311], ["N", 0.8333, 0.6667, 0.5311], ["N", 0.8333, 0.1667, 0.5311], ["Ga", 0.0, 0.5, 0.4892], ["Ga", 0.1667, 0.8333, 0.4892], ["Ga", 0.0, 0.0, 0.4892], ["Ga", 0.1667, 0.3333, 0.4892], ["Ga", 0.3333, 0.6667, 0.4892], ["Ga", 0.3333, 0.1667, 0.4892], ["Ga", 0.5, 0.5, 0.4892], ["Ga", 0.6667, 0.8333, 0.4892], ["Ga", 0.5, 0.0, 0.4892], ["Ga", 0.6667, 0.3333, 0.4892], ["Ga", 0.8333, 0.6667, 0.4892], ["Ga", 0.8333, 0.1667, 0.4892], ["N", 0.1667, 0.6667, 0.4755], ["N", 0.3333, 1.0, 0.4755], ["N", 0.1667, 0.1667, 0.4755], ["N", 0.3333, 0.5, 0.4755], ["N", 0.5, 0.8333, 0.4755], ["N", 0.5, 0.3333, 0.4755], ["N", 0.6667, 0.6667, 0.4755], ["N", 0.8333, 1.0, 0.4755], ["N", 0.6667, 0.1667, 0.4755], ["N", 0.8333, 0.5, 0.4755], ["N", 0.0, 0.8333, 0.4755], ["N", 1.0, 0.3333, 0.4755], ["Ga", 0.1667, 0.6667, 0.4336], ["Ga", 0.3333, 1.0, 0.4336], ["Ga", 0.1667, 0.1667, 0.4336], ["Ga", 0.3333, 0.5, 0.4336], ["Ga", 0.5, 0.8333, 0.4336], ["Ga", 0.5, 0.3333, 0.4336], ["Ga", 0.6667, 0.6667, 0.4336], ["Ga", 0.8333, 1.0, 0.4336], ["Ga", 0.6667, 0.1667, 0.4336], ["Ga", 0.8333, 0.5, 0.4336], ["Ga", 0.0, 0.8333, 0.4336], ["Ga", 1.0, 0.3333, 0.4336], ["N", 0.0, 0.5, 0.4199], ["N", 0.1667, 0.8333, 0.4199], ["N", 0.0, 0.0, 0.4199], ["N", 0.1667, 0.3333, 0.4199], ["N", 0.3333, 0.6667, 0.4199], ["N", 0.3333, 0.1667, 0.4199], ["N", 0.5, 0.5, 0.4199], ["N", 0.6667, 0.8333, 0.4199], ["N", 0.5, 0.0, 0.4199], ["N", 0.6667, 0.3333, 0.4199], ["N", 0.8333, 0.6667, 0.4199], ["N", 0.8333, 0.1667, 0.4199], ["Ga", 0.0, 0.5, 0.378], ["Ga", 0.1667, 0.8333, 0.378], ["Ga", 0.0, 0.0, 0.378], ["Ga", 0.1667, 0.3333, 0.378], ["Ga", 0.3333, 0.6667, 0.378], ["Ga", 0.3333, 0.1667, 0.378], ["Ga", 0.5, 0.5, 0.378], ["Ga", 0.6667, 0.8333, 0.378], ["Ga", 0.5, 0.0, 0.378], ["Ga", 0.6667, 0.3333, 0.378], ["Ga", 0.8333, 0.6667, 0.378], ["Ga", 0.8333, 0.1667, 0.378], ["N", 0.1667, 0.6667, 0.3644], ["N", 0.3333, 1.0, 0.3644], ["N", 0.1667, 0.1667, 0.3644], ["N", 0.3333, 0.5, 0.3644], ["N", 0.5, 0.8333, 0.3644], ["N", 0.5, 0.3333, 0.3644], ["N", 0.6667, 0.6667, 0.3644], ["N", 0.8333, 1.0, 0.3644], ["N", 0.6667, 0.1667, 0.3644], ["N", 0.8333, 0.5, 0.3644], ["N", 0.0, 0.8333, 0.3644], ["N", 1.0, 0.3333, 0.3644], ["H", 0.3333, 1.0, 0.3425], ["H", 0.1667, 0.1667, 0.3425], ["H", 0.3333, 0.5, 0.3425], ["H", 0.5, 0.8333, 0.3425], ["H", 0.6667, 0.6667, 0.3425], ["H", 0.6667, 0.1667, 0.3425], ["H", 0.8333, 0.5, 0.3425], ["H", 0.0, 0.8333, 0.3425], ["H", 1.0, 0.3333, 0.3425], ["Ga", 0.9955, 0.4983, 0.9988], ["Ga", 0.1648, 0.8266, 0.9989], ["Ga", 0.9981, 0.9924, 0.0001], ["Ga", 0.1593, 0.3217, 0.0016], ["Ga", 0.3274, 0.6574, 1.0], ["Ga", 0.3264, 0.1577, 0.0003], ["Ga", 0.4923, 0.493, 0.0019], ["Ga", 0.6616, 0.8298, 0.0026], ["Ga", 0.4928, 0.9928, 0.9988], ["Ga", 0.6597, 0.3261, 0.9996], ["Ga", 0.8229, 0.6606, 0.9986], ["Ga", 0.8257, 0.1593, 0.9989], ["N", 0.1633, 0.6614, 0.014], ["N", 0.3289, 0.9934, 0.0139], ["N", 0.1619, 0.1573, 0.015], ["N", 0.325, 0.4916, 0.0145], ["N", 0.493, 0.8266, 0.0139], ["N", 0.4925, 0.3261, 0.0137], ["N", 0.6612, 0.6619, 0.0144], ["N", 0.8321, 0.9959, 0.0135], ["N", 0.6606, 0.1603, 0.0134], ["N", 0.8267, 0.4961, 0.0124], ["N", 0.9943, 0.8228, 0.0127], ["N", 0.9926, 0.3281, 0.0123], ["Ga", 0.1664, 0.6664, 0.0553], ["Ga", 0.3329, 0.9989, 0.0553], ["Ga", 0.1665, 0.1654, 0.056], ["Ga", 0.3322, 0.4995, 0.0559], ["Ga", 0.4983, 0.8327, 0.0556], ["Ga", 0.4989, 0.332, 0.0555], ["Ga", 0.6668, 0.6662, 0.0559], ["Ga", 0.8341, 0.0004, 0.0554], ["Ga", 0.6657, 0.1657, 0.0551], ["Ga", 0.8327, 0.4999, 0.0547], ["Ga", 0.9995, 0.8316, 0.0548], ["Ga", 0.9986, 0.333, 0.0548], ["N", 0.0, 0.5, 0.0693], ["N", 0.1667, 0.8333, 0.0693], ["N", 0.0, 0.0, 0.0693], ["N", 0.1667, 0.3333, 0.0693], ["N", 0.3333, 0.6667, 0.0693], ["N", 0.3333, 0.1667, 0.0693], ["N", 0.5, 0.5, 0.0693], ["N", 0.6667, 0.8333, 0.0693], ["N", 0.5, 0.0, 0.0693], ["N", 0.6667, 0.3333, 0.0693], ["N", 0.8333, 0.6667, 0.0693], ["N", 0.8333, 0.1667, 0.0693], ["Ga", 0.0, 0.5, 0.1111], ["Ga", 0.1667, 0.8333, 0.1111], ["Ga", 0.0, 0.0, 0.1111], ["Ga", 0.1667, 0.3333, 0.1111], ["Ga", 0.3333, 0.6667, 0.1111], ["Ga", 0.3333, 0.1667, 0.1111], ["Ga", 0.5, 0.5, 0.1111], ["Ga", 0.6667, 0.8333, 0.1111], ["Ga", 0.5, 0.0, 0.1111], ["Ga", 0.6667, 0.3333, 0.1111], ["Ga", 0.8333, 0.6667, 0.1111], ["Ga", 0.8333, 0.1667, 0.1111], ["N", 0.1667, 0.6667, 0.1248], ["N", 0.3333, 1.0, 0.1248], ["N", 0.1667, 0.1667, 0.1248], ["N", 0.3333, 0.5, 0.1248], ["N", 0.5, 0.8333, 0.1248], ["N", 0.5, 0.3333, 0.1248], ["N", 0.6667, 0.6667, 0.1248], ["N", 0.8333, 1.0, 0.1248], ["N", 0.6667, 0.1667, 0.1248], ["N", 0.8333, 0.5, 0.1248], ["N", 0.0, 0.8333, 0.1248], ["N", 1.0, 0.3333, 0.1248], ["Ga", 0.1667, 0.6667, 0.1667], ["Ga", 0.3333, 1.0, 0.1667], ["Ga", 0.1667, 0.1667, 0.1667], ["Ga", 0.3333, 0.5, 0.1667], ["Ga", 0.5, 0.8333, 0.1667], ["Ga", 0.5, 0.3333, 0.1667], ["Ga", 0.6667, 0.6667, 0.1667], ["Ga", 0.8333, 1.0, 0.1667], ["Ga", 0.6667, 0.1667, 0.1667], ["Ga", 0.8333, 0.5, 0.1667], ["Ga", 0.0, 0.8333, 0.1667], ["Ga", 1.0, 0.3333, 0.1667], ["N", 0.0, 0.5, 0.1804], ["N", 0.1667, 0.8333, 0.1804], ["N", 0.0, 0.0, 0.1804], ["N", 0.1667, 0.3333, 0.1804], ["N", 0.3333, 0.6667, 0.1804], ["N", 0.3333, 0.1667, 0.1804], ["N", 0.5, 0.5, 0.1804], ["N", 0.6667, 0.8333, 0.1804], ["N", 0.5, 0.0, 0.1804], ["N", 0.6667, 0.3333, 0.1804], ["N", 0.8333, 0.6667, 0.1804], ["N", 0.8333, 0.1667, 0.1804], ["Ga", 0.0, 0.5, 0.2223], ["Ga", 0.1667, 0.8333, 0.2223], ["Ga", 0.0, 0.0, 0.2223], ["Ga", 0.1667, 0.3333, 0.2223], ["Ga", 0.3333, 0.6667, 0.2223], ["Ga", 0.3333, 0.1667, 0.2223], ["Ga", 0.5, 0.5, 0.2223], ["Ga", 0.6667, 0.8333, 0.2223], ["Ga", 0.5, 0.0, 0.2223], ["Ga", 0.6667, 0.3333, 0.2223], ["Ga", 0.8333, 0.6667, 0.2223], ["Ga", 0.8333, 0.1667, 0.2223], ["N", 0.1667, 0.6667, 0.236], ["N", 0.3333, 1.0, 0.236], ["N", 0.1667, 0.1667, 0.236], ["N", 0.3333, 0.5, 0.236], ["N", 0.5, 0.8333, 0.236], ["N", 0.5, 0.3333, 0.236], ["N", 0.6667, 0.6667, 0.236], ["N", 0.8333, 1.0, 0.236], ["N", 0.6667, 0.1667, 0.236], ["N", 0.8333, 0.5, 0.236], ["N", 0.0, 0.8333, 0.236], ["N", 1.0, 0.3333, 0.236], ["H", 0.3333, 1.0, 0.2578], ["H", 0.1667, 0.1667, 0.2578], ["H", 0.3333, 0.5, 0.2578], ["H", 0.5, 0.8333, 0.2578], ["H", 0.6667, 0.6667, 0.2578], ["H", 0.6667, 0.1667, 0.2578], ["H", 0.8333, 0.5, 0.2578], ["H", 0.0, 0.8333, 0.2578], ["H", 1.0, 0.3333, 0.2578], ["Ge", 0.4079, 0.251, 0.8996], ["Ge", 0.5036, 0.3522, 0.6586], ["O", 0.1579, 0.9124, 0.801], ["O", 0.6425, 0.4693, 0.6825], ["Mg", 0.3301, 0.231, 0.723], ["Mg", 0.5859, 0.6582, 0.8736], ["Ge", 0.1044, 0.7524, 0.8194], ["Ge", 0.1372, 0.1445, 0.9412], ["O", 0.7476, 0.4246, 0.7837], ["Ge", 0.3303, 0.9908, 0.9421], ["Ge", 0.3745, 0.7129, 0.8072], ["O", 0.1714, 0.8377, 0.8541], ["Ge", 0.3482, 0.9451, 0.7164], ["Ge", 0.6713, 0.1697, 0.6563], ["Mg", 0.9889, 0.8129, 0.9385], ["O", 0.2069, 0.667, 0.8215], ["O", 0.823, 0.5076, 0.7227], ["O", 0.8727, 0.6795, 0.64], ["O", 0.1545, 0.2441, 0.8243], ["O", 0.6359, 0.3359, 0.9616], ["O", 0.4993, 0.1562, 0.8078], ["Mg", 0.5201, 0.844, 0.6642], ["Mg", 0.9885, 0.224, 0.7314], ["Ge", 0.9141, 0.9017, 0.7197], ["Ge", 0.0035, 0.8467, 0.6553], ["O", 0.8315, 0.2143, 0.6386], ["O", 0.3096, 0.0639, 0.6989], ["O", 0.3592, 0.1819, 0.6407], ["Ge", 0.0935, 0.8816, 0.8809], ["O", 0.7223, 0.3467, 0.8533], ["Mg", 0.8543, 0.5987, 0.6825], ["O", 0.0045, 0.1145, 0.9171], ["Mg", 0.5373, 0.3109, 0.8372], ["N", 0.4527, 0.3877, 0.8017], ["O", 0.797, 0.1292, 0.9598], ["N", 0.0178, 0.0098, 0.6427], ["O", 0.7947, 0.6869, 0.9579], ["O", 0.9326, 0.308, 0.8228], ["Ge", 0.8559, 0.3103, 0.8589], ["O", 0.2972, 0.1174, 0.9608], ["Ge", 0.6731, 0.1314, 0.715], ["O", 0.5163, 0.0154, 0.7322], ["O", 0.2366, 0.5697, 0.682], ["O", 0.7119, 0.1177, 0.7855], ["O", 0.9801, 0.0748, 0.7066], ["Ge", 0.8776, 0.1585, 0.799], ["Ge", 0.1654, 0.6535, 0.9452], ["O", 0.0558, 0.0123, 0.865], ["O", 0.6258, 0.5371, 0.849], ["Mg", 0.5414, 0.2982, 0.7779], ["O", 0.6444, 0.8267, 0.9621], ["Ge", 0.6427, 0.9838, 0.9439], ["N", 0.5262, 0.7087, 0.8225], ["Mg", 0.3692, 0.5141, 0.6663], ["O", 0.9981, 0.3372, 0.6948], ["Ge", 0.5637, 0.5599, 0.8138], ["O", 0.2258, 0.8582, 0.7433], ["O", 0.1785, 0.3375, 0.6406], ["Mg", 0.3024, 0.4571, 0.9391], ["O", 0.7355, 0.845, 0.8638], ["O", 0.6971, 0.0437, 0.6838], ["O", 0.523, 0.6875, 0.6857], ["O", 0.6312, 0.2247, 0.6888], ["O", 0.2517, 0.1234, 0.7603], ["Mg", 0.0203, 0.3515, 0.6537], ["O", 0.813, 0.2386, 0.7361], ["O", 0.7342, 0.8586, 0.7268], ["O", 0.282, 0.5386, 0.7895], ["N", 0.9076, 0.8031, 0.6889], ["Ge", 0.5558, 0.0383, 0.8055], ["O", 0.6855, 0.9713, 0.9101], ["N", 0.4853, 0.981, 0.9579], ["O", 0.7288, 0.6679, 0.7956], ["Ge", 0.282, 0.5229, 0.7517], ["Mg", 0.8891, 0.4414, 0.7554], ["O", 0.9385, 0.7481, 0.8961], ["Mg", 0.8197, 0.5548, 0.8676], ["O", 0.5573, 0.6406, 0.9132], ["Ge", 0.6826, 0.8853, 0.8324], ["O", 0.9834, 0.4865, 0.8703], ["Ge", 0.6297, 0.6673, 0.9462], ["N", 0.1658, 0.8365, 0.6433], ["Ge", 0.8379, 0.596, 0.7968], ["Ge", 0.6452, 0.4501, 0.7206], ["O", 0.4921, 0.4812, 0.638], ["Ge", 0.5768, 0.7013, 0.7207], ["Mg", 0.8364, 0.976, 0.6682], ["O", 0.8403, 0.9964, 0.814], ["O", 0.2958, 0.622, 0.9604], ["Mg", 0.8548, 0.0107, 0.888], ["O", 0.2488, 0.5106, 0.8624], ["O", 0.2909, 0.279, 0.9197], ["O", 0.4302, 0.8738, 0.7904], ["O", 0.3525, 0.8538, 0.6852], ["O", 0.5196, 0.0254, 0.6403], ["O", 0.1928, 0.9732, 0.9121], ["O", 0.1648, 0.291, 0.9632], ["Ge", 0.1943, 0.1677, 0.8515], ["O", 0.6384, 0.3122, 0.6391], ["O", 0.0236, 0.9844, 0.9611], ["Mg", 0.1915, 0.1857, 0.6601], ["O", 0.9818, 0.8863, 0.7525], ["O", 0.2529, 0.3589, 0.7426], ["O", 0.1911, 0.6828, 0.9077], ["O", 0.5985, 0.5676, 0.7349], ["O", 0.348, 0.7126, 0.6384], ["O", 0.3622, 0.3303, 0.6836], ["Mg", 0.1456, 0.4299, 0.8268], ["Ge", 0.0902, 0.5123, 0.704], ["N", 0.1778, 0.8199, 0.9574], ["O", 0.9226, 0.6504, 0.8316], ["Mg", 0.9303, 0.249, 0.9217], ["O", 0.0535, 0.6353, 0.6883], ["O", 0.0115, 0.2232, 0.7741], ["O", 0.5845, 0.3897, 0.9047], ["O", 0.0032, 0.5287, 0.9599], ["O", 0.8964, 0.1988, 0.8761], ["O", 0.4886, 0.523, 0.9632], ["O", 0.7881, 0.3032, 0.9131], ["O", 0.6022, 0.989, 0.838], ["O", 0.0041, 0.6503, 0.7821], ["O", 0.4626, 0.1369, 0.9169], ["Mg", 0.2435, 0.2701, 0.7844], ["Ge", 0.1921, 0.6894, 0.6585], ["O", 0.1159, 0.514, 0.7414], ["Mg", 0.3435, 0.0078, 0.6599], ["N", 0.3634, 0.2205, 0.8629], ["Ge", 0.1537, 0.9415, 0.7642], ["Ge", 0.6441, 0.2958, 0.9267], ["O", 0.0566, 0.5307, 0.6383], ["O", 0.525, 0.2949, 0.7362], ["Ge", 0.1444, 0.5255, 0.888], ["O", 0.6831, 0.8781, 0.6402], ["O", 0.4287, 0.6793, 0.7415], ["O", 0.1241, 0.4223, 0.9178]]}, "definitions": "The barrier for holes is the channel's valence edge less the insulator's, and that for electrons is the insulator's conduction edge less the channel's. By our own rule, the glass's valence edge passes over one filled level for every 20 anions, which in oxides usually puts it 0.2 to 0.7 eV under the highest, and with nitrogen can put it further. Its conduction edge passes over up to as many empty levels that are spread over fewer than ten atoms.", "run_times": ["r²SCAN and HSE06 on the channel's crystal (4 atoms): 11 s on 16 vCPUs (Intel Xeon).", "melt, quench and vibrations of the glass with PET-MAD, 6 runs (121 atoms): 3,193 to 3,471 s each on 4 vCPUs (AMD EPYC).", "r²SCAN relaxation of the glass in the DFT code, 6 runs (121 atoms): 292 to 993 s each on 16 vCPUs (AMD EPYC, Intel Xeon).", "levels of the glass in the DFT code, once with HSE06 and twice with dielectric-dependent PBE0, 6 runs (121 atoms): 410 to 2,894 s each on 16 vCPUs (AMD EPYC, Intel Xeon).", "melt and quench of the insulator on the channel with PET-MAD, 10 runs (303 atoms): 1,592 to 7,774 s each on 16 vCPUs (AMD EPYC).", "r²SCAN relaxation of the stack in the DFT code, 10 runs (393 atoms): 361 to 806 s each on 16 vCPUs (AMD EPYC, Intel Xeon)."]}